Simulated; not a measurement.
{"formula": "Cu2CdSiSe4", "space_group": "I-42m", "property": "Seebeck coefficient against doping and temperature", "of": {"carriers": "holes"}, "method": {"name": "Boltzmann equation at a constant relaxation time, on r²SCAN's bands with spin–orbit coupling", "program": "The DFT code and BoltzTraP2 26.3.1", "known_error": "In our tests on 18 doped crystals with gaps under 1 eV in r²SCAN, it missed 76 measured coefficients by 24 μV/K in the median, and nine in ten by under 100."}, "notes": ["BoltzTraP2 interpolated the bands from 168 k-points that symmetry leaves distinct, and misses further points near the edges by about 1 meV.", "Each mass is that of one parabolic band with as many holes and the same conductivity or Seebeck coefficient. Those are of the holes alone, and count the undoped crystal's own among them.", "The values without an axis are for grains of all orientations side by side.", "While one sign of carrier conducts, the coefficient depends on how the relaxation time changes with energy, and not on its length. The second set of values has scattering in proportion to the density of states, which in doped crystals missed measurements by more, nearly always falling short, and sometimes had the wrong sign.", "Doping only moves the Fermi level in the static crystal's bands, which is crude at 10²¹ per cm³. Phonon drag and polarons are left out, and whether the crystal can be so doped or so heated isn't calculated.", "The remaining notes are on the crystal's structure and ground state.", "r²SCAN puts Cu's and Ag's filled d levels too high, so such a compound's gap is typically 0.6 to 1.1 eV too narrow, and can close."], "caution": "Some of these results are doubtful; see the notes after them.", "values": {"net_doping_per_cm3": [1e+18, 1e+19, 1e+20, 1e+21], "seebeck_coefficient_microvolt_per_K": {"300 K": [563, 368, 194, 81], "600 K": [691, 499, 308, 148], "900 K": [47, 545, 372, 192]}, "seebeck_coefficient_with_scattering_by_density_of_states_microvolt_per_K": {"300 K": [457, 266, 111, 31], "600 K": [315, 387, 205, 64], "900 K": [-424, -171, 255, 104]}, "seebeck_coefficient_by_axis_microvolt_per_K": {"a": {"300 K": [562, 367, 194, 84], "600 K": [694, 502, 312, 154], "900 K": [63, 552, 378, 197]}, "c": {"300 K": [564, 369, 196, 74], "600 K": [683, 492, 299, 134], "900 K": [13, 530, 359, 177]}}, "conductivity_over_relaxation_time_1e18_per_ohm_m_s": {"300 K": [0.03, 0.3, 3.0, 28], "600 K": [0.028, 0.28, 2.7, 25], "900 K": [0.067, 0.25, 2.4, 22]}, "conductivity_over_relaxation_time_by_axis_1e18_per_ohm_m_s": {"a": {"300 K": [0.031, 0.31, 3.0, 28], "600 K": [0.029, 0.28, 2.8, 26], "900 K": [0.068, 0.26, 2.5, 24]}, "c": {"300 K": [0.029, 0.29, 2.9, 27], "600 K": [0.027, 0.26, 2.6, 23], "900 K": [0.064, 0.22, 2.2, 19]}}, "undoped_seebeck_coefficient_microvolt_per_K": {"600 K": -433, "900 K": -280}, "undoped_seebeck_coefficient_with_scattering_by_density_of_states_microvolt_per_K": {"600 K": -570, "900 K": -359}, "undoped_seebeck_coefficient_by_axis_microvolt_per_K": {"a": {"600 K": -428, "900 K": -275}, "c": {"600 K": -443, "900 K": -291}}, "undoped_conductivity_over_relaxation_time_1e18_per_ohm_m_s": {"600 K": 0.0051, "900 K": 0.1}, "undoped_conductivity_over_relaxation_time_by_axis_1e18_per_ohm_m_s": {"a": {"600 K": 0.005, "900 K": 0.1}, "c": {"600 K": 0.0051, "900 K": 0.099}}, "undoped_carriers_of_each_sign_per_cm3": {"600 K": 2.2e+16, "900 K": 5e+17}, "fermi_level_below_the_valence_band_top_eV": {"300 K": [-0.09, -0.03, 0.04, 0.18], "600 K": [-0.26, -0.14, -0.01, 0.15], "900 K": [-0.45, -0.28, -0.1, 0.1]}, "conductivity_mass_in_electron_masses": {"300 K": [0.92, 0.93, 0.95, 1.0], "600 K": [1.0, 1.0, 1.0, 1.1], "900 K": [1.2, 1.2, 1.2, 1.3]}, "seebeck_mass_in_electron_masses": {"300 K": [1.7, 1.7, 2.0, 2.8], "600 K": [2.4, 2.4, 2.5, 3.0], "900 K": [2.8, 2.8, 2.8, 3.0]}, "highest_power_factor_over_relaxation_time_1e10_W_per_m_K2_s": {"300 K": 18, "600 K": 55, "900 K": 81}, "doping_at_that_power_factor_per_cm3": {"300 K": 1e+21, "600 K": 1e+21, "900 K": 1e+21}, "seebeck_coefficient_at_that_power_factor_microvolt_per_K": {"300 K": 81, "600 K": 148, "900 K": 192}, "with_a_coefficient_of_at_least_100_microvolt_per_K": {"highest_power_factor_over_relaxation_time_1e10_W_per_m_K2_s": {"300 K": 17}, "doping_at_that_power_factor_per_cm3": {"300 K": 6e+20}, "seebeck_coefficient_at_that_power_factor_microvolt_per_K": {"300 K": 100}}, "gap_of_these_bands_eV": 0.71}, "structure": {"cell": {"a": 5.733, "c": 10.897}, "sites": [["Cu", "4d", 0, 0.5, 0.25], ["Cd", "2a", 0, 0, 0], ["Si", "2b", 0, 0, 0.5], ["Se", "8i", 0.2229, 0.2229, 0.3687]], "relaxed_in": "r²SCAN", "starting_structure": "a calculated one from the Alexandria database"}, "ground_state": {"method": "r²SCAN", "program": "dft", "energy_above_hull_meV_per_atom": 0, "magnetic_order": "none"}, "notes_on_the_results": {"notes": ["The undoped crystal's own electrons and holes change the coefficient by 10 μV/K or more up to 10¹⁹ per cm³ at 900 K, and the second set's often at heavier doping and lower temperature too. Those values hang on the gap, and on giving electrons and holes the same relaxation time. r²SCAN usually makes a gap too narrow. HSE06 gives these bands a gap of 1.45 eV.", "The bands have a gap of 0.71 eV, against a gap of 0.75 eV without spin–orbit coupling.", "Within 0.3 eV of their top, the valence bands have maxima at Γ (one valley), at Γ (one valley, 0.02 eV lower), at Γ (one valley, 0.13 eV lower), at the zone-boundary point k = (0.5, 0.5, 0) (2 valleys, 0.24 eV lower) and further off at other points. Here k is in the reciprocal axes of the conventional cell. Valleys with a barrier of under 15 meV between them count as one.", "The undoped values hang on the gap, and the coefficient above all on the assumption that electrons and holes have the same relaxation time. At 600 K they hold only for a perfect crystal, since a real one's defects can outnumber so few carriers. At 300 K the gap is too wide for the sums to give them.", "The highest power factor is sought among the dopings of 10¹⁷ to 10²¹ per cm³ that give the coefficient the carriers' own sign, and leave the Fermi level within 0.5 eV of the gap. At 300, 600 and 900 K it is still rising at one of those limits. At 300 K its coefficient is under 100 μV/K in size, so the carriers' own conduction of heat would leave a poor thermoelectric."]}, "run_times": {"this_property": ["r²SCAN+SOC single point with band energies, 4 runs (8 atoms, 5×5×5 k-mesh): from 13 s (bands at 16 k-points) to 30 s (bands at 94 k-points) on 16 vCPUs (AMD EPYC), summing to 81 s.", "BoltzTraP2, band interpolation and Boltzmann transport (8 atoms, 12 bands, 168 irreducible k-points): 9 s on 4 vCPUs (AMD EPYC).", "BoltzTraP2, band interpolation and search for valleys (8 atoms, 12 bands, 168 irreducible k-points): 8 s on 4 vCPUs (AMD EPYC).", "Together these used 23 vCPU-minutes."]}}